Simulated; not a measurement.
{"material": "BaSi2", "space_group": "P6/mmm (191)", "method": "Plane-wave PAW DFT in our DFT code, on a perfect, fully ordered crystal, which may really be disordered, or stable only at another pressure or temperature. The main method, r²SCAN, relaxed it at 0 K within its space group, and searched its primitive cell for a lower electronic or magnetic state. Its Fermi surface is in r²SCAN, PBEsol, LAK (the meta-GGA of Lebeda, Aschebrock and Kümmel), HSE06 and r²SCAN with spin–orbit coupling, all from that structure and any moments, with no further search. Spin–orbit coupling is left out unless it's named. The interpolated bands were cut into sheets at a row of energies, for a thermal mean at 295 K, and Chambers's formula was summed over the electrons' semiclassical orbits on them, without magnetic breakdown. Except in any section on phonons, the scattering isn't calculated. Every state is assumed to have either the same mean free path λ or the same relaxation time, whose size then cancels from the weak-field Hall coefficient.", "definitions": "The Hall tensor R is that of E = (R B) × J, and is negative for electrons. Its mean is a third of its trace. The Hall density is 1/|eR|, from that mean, and counts the carriers only for a single round pocket. ρλ is the resistivity times an equal path, and its mean is that of the mean conductivity. The Hall mobility is the size of the mean R over the mean resistivity, so in an anisotropic metal it mixes directions. It's left out where the anisotropy is extreme, or puts it above the mobility for every choice of axes. The ballistic conductance is per area of the named plane. x lies along a, y in the plane of a and b, and z at right angles to both.", "tests": "Our tests, as shares of a Hall tensor's largest component (or of 0.5e-10 m³/C, if that is more), for assumed scattering: in the main method, finer meshes and sheets moved about 4,000 metals' tensors at 0 K by a median 0.3%, about one in 100 by over 10%, and the worst by 56%. Our own sum over the triangles stands in for the orbits where the usual sheets failed, where ρλ differs over tenfold between directions, or where the tensors at 0 and 295 K lie very far apart. In PBEsol, VASP with BoltzTraP2 repeated 131 cells of up to 8 atoms within a median 2.5% for equal paths and 5% for equal times, though a tenth were over about 20% off, and the worst 73%. The finer settings moved the mean transverse magnetoresistance at 100 T nm by a median 0.3% of itself and up to 20%, where it's over 0.001%. HSE06's k-mesh is twice as coarse as the others', and neither it nor the phonons' meshes were tested.", "lab_check": "Our Hall coefficients missed their lab check, which was fixed beforehand for equal paths. In 15 nonmagnetic compounds at room temperature, two of them silicides and none an aluminide, the main method's differed from the measured ones by a median 59%, with one sign wrong, and 5 of 14 elements' signs were wrong too. For equal times the compounds' differed by 57%, with no sign wrong. With the phonons' own scattering they differed by 39%, with no sign wrong, in the 14 that gave a value. Most of the measurements are of films or were read off figures, and three doubtful ones were left out. Other studies of three of our worst misses, which we looked for only afterwards, differ from those used by up to tenfold and lie nearer to ours, so these figures may overstate our errors up to twofold.", "series": ["The Ba–Si system: Hall coefficients", "Crystals in P6/mmm with 1 Ba and 2 X in the primitive cell: Hall coefficients"], "doubts": ["Some of these results are doubtful; see the notes after them."], "with_the_phonons'_scattering": {"method": "The linearised Boltzmann equation was solved at 295 K, at each functional's own 0 K lattice and without spin–orbit coupling, with harmonic phonons and their couplings from density-functional perturbation theory. It leaves out thermal expansion, anharmonicity, defects and all other scattering. The mean free path is ρλ over the resistivity, averaged over three axes.", "no_result": {"r²SCAN": "Its harmonic phonons have imaginary modes, of up to 15i meV, beside which the scattering has no converged value.", "PBEsol": "Its harmonic phonons have imaginary modes, of up to 14i meV, beside which the scattering has no converged value.", "RPBE": "Its harmonic phonons have imaginary modes, of up to 12i meV, beside which the scattering has no converged value."}}, "Hall_coefficient_at_295_K_for_assumed_scattering_1e-10_m3_C": {"r²SCAN": {"equal_mean_free_paths": {"field along a": -0.049, "field along c": -1.46, "mean": -0.52}, "equal_relaxation_times": {"field along a": -0.98, "field along c": -0.884, "mean": -0.948}}, "PBEsol": {"equal_mean_free_paths": {"field along a": -0.332, "field along c": -1.07, "mean": -0.579}, "equal_relaxation_times": {"field along a": -1.09, "field along c": -0.692, "mean": -0.958}}, "LAK": {"equal_mean_free_paths": {"field along a": -1.02, "field along c": -1.54, "mean": -1.2}, "equal_relaxation_times": {"field along a": -1.63, "field along c": -1.05, "mean": -1.44}}, "HSE06": {"equal_mean_free_paths": {"field along a": 0.092, "field along c": -1.69, "mean": -0.501}, "equal_relaxation_times": {"field along a": -1.02, "field along c": -1.1, "mean": -1.05}}, "r²SCAN with spin–orbit coupling": {"equal_mean_free_paths": {"field along a": -0.037, "field along c": -1.46, "mean": -0.511}, "equal_relaxation_times": {"field along a": -1.0, "field along c": -0.879, "mean": -0.96}}}, "its_mean_for_equal_paths": {"sign": "All 5 methods with a value have it negative, though they share that assumption.", "range_across_methods_1e-10_m3_C": 0.699, "as_percent_of_their_mean_size": 110.0}, "from_that_mean": {"r²SCAN": {"sign": "as of electrons", "Hall_density_1e22_per_cm3": 12.0, "Hall_density_per_atom": 3.02, "Hall_mobility_for_each_nm_of_path_cm2_V_s": 0.422}, "PBEsol": {"sign": "as of electrons", "Hall_density_1e22_per_cm3": 10.8, "Hall_density_per_atom": 2.71, "Hall_mobility_for_each_nm_of_path_cm2_V_s": 0.472}, "LAK": {"sign": "as of electrons", "Hall_density_1e22_per_cm3": 5.22, "Hall_density_per_atom": 1.31, "Hall_mobility_for_each_nm_of_path_cm2_V_s": 0.918}, "HSE06": {"sign": "as of electrons", "Hall_density_1e22_per_cm3": 12.5, "Hall_density_per_atom": 3.14, "Hall_mobility_for_each_nm_of_path_cm2_V_s": 0.393}, "r²SCAN with spin–orbit coupling": {"sign": "as of electrons", "Hall_density_1e22_per_cm3": 12.2, "Hall_density_per_atom": 3.07, "Hall_mobility_for_each_nm_of_path_cm2_V_s": 0.414}}, "by_band_in_r²SCAN_for_equal_paths": {"about": "The bands near the Fermi level, upwards in energy, but for those with next to no part. Two that a screw axis sticks together on a face of the zone count as one.", "bands": [{"percent_of_the_conductivity": 48.9, "part_of_the_mean_Hall_coefficient_1e-10_m3_C": 1.9}, {"percent_of_the_conductivity": 51.1, "part_of_the_mean_Hall_coefficient_1e-10_m3_C": -2.42}]}, "magnetoresistance": {"about": "The rise of the resistivity in a field, in % and to no finer than 0.001, for equal paths. It depends only on the field times the path. A mean is over fields and currents along x, y and z. These values have no lab check.", "transverse_mean": {"r²SCAN": {"100 T nm": 1.3, "1000 T nm": 49.0}, "PBEsol": {"100 T nm": 1.4, "1000 T nm": 51.0}, "LAK": {"100 T nm": 1.2, "1000 T nm": 46.0}, "HSE06": {"100 T nm": 1.2, "1000 T nm": 47.0}, "r²SCAN with spin–orbit coupling": {"100 T nm": 1.3, "1000 T nm": 49.0}}, "longitudinal_mean": {"r²SCAN": {"100 T nm": 0.92, "1000 T nm": 31.0}, "PBEsol": {"100 T nm": 0.95, "1000 T nm": 31.0}, "LAK": {"100 T nm": 0.84, "1000 T nm": 27.0}, "HSE06": {"100 T nm": 0.85, "1000 T nm": 29.0}, "r²SCAN with spin–orbit coupling": {"100 T nm": 0.9, "1000 T nm": 31.0}}, "in_r²SCAN_at_100_T_nm": {"field along x": {"current along x": 0.44, "current along y": 0.61, "current along z": 1.7}, "field along y": {"current along x": 0.61, "current along y": 0.44, "current along z": 1.7}, "field along z": {"current along x": 1.6, "current along y": 1.6, "current along z": 1.9}}}, "Fermi_surface": {"r²SCAN": {"rho_lambda_1e-16_ohm_m2": {"along a": 9.31, "along c": 35.2, "mean": 12.3}, "mean_speed_1e5_m_s": 7.02, "ballistic_conductance_1e15_S_m2": {"(0001)": 0.324, "(10-10)": 0.719, "(11-20)": 0.722, "(10-11)": 0.622}}, "PBEsol": {"rho_lambda_1e-16_ohm_m2": {"along a": 9.46, "along c": 30.2, "mean": 12.3}, "mean_speed_1e5_m_s": 6.74, "ballistic_conductance_1e15_S_m2": {"(0001)": 0.346, "(10-10)": 0.711, "(11-20)": 0.715, "(10-11)": 0.624}}, "LAK": {"rho_lambda_1e-16_ohm_m2": {"along a": 9.83, "along c": 37.6, "mean": 13.0}, "mean_speed_1e5_m_s": 7.16, "ballistic_conductance_1e15_S_m2": {"(0001)": 0.313, "(10-10)": 0.681, "(11-20)": 0.685, "(10-11)": 0.587}}, "HSE06": {"rho_lambda_1e-16_ohm_m2": {"along a": 9.72, "along c": 33.6, "mean": 12.7}, "mean_speed_1e5_m_s": 7.79, "ballistic_conductance_1e15_S_m2": {"(0001)": 0.331, "(10-10)": 0.691, "(11-20)": 0.695, "(10-11)": 0.6}}, "r²SCAN with spin–orbit coupling": {"rho_lambda_1e-16_ohm_m2": {"along a": 9.31, "along c": 35.3, "mean": 12.3}, "mean_speed_1e5_m_s": 7.02, "ballistic_conductance_1e15_S_m2": {"(0001)": 0.324, "(10-10)": 0.719, "(11-20)": 0.722, "(10-11)": 0.621}}}, "at_0_K": {"Hall_coefficient_1e-10_m3_C": {"r²SCAN": {"equal_mean_free_paths": {"field along a": 0.445, "field along c": -1.63, "mean": -0.246}, "equal_relaxation_times": {"field along a": -0.882, "field along c": -0.926, "mean": -0.897}}}, "largest_change_of_a_component_with_finer_meshes_and_sheets_in_r²SCAN": {"equal_mean_free_paths": {"1e-10_m3_C": 0.006, "percent_of_the_largest_component": 0.4}, "equal_relaxation_times": {"1e-10_m3_C": 0.002, "percent_of_the_largest_component": 0.2}}}, "copper_calculated_likewise": {"Hall_coefficient_at_295_K_1e-10_m3_C": {"with_the_phonons'_scattering": {"r²SCAN": -0.399, "PBEsol": -0.389, "RPBE": -0.477}, "equal_mean_free_paths": {"r²SCAN": -0.357, "PBEsol": -0.358, "LAK": -0.35, "HSE06": -0.375}, "equal_relaxation_times": {"r²SCAN": -0.452, "PBEsol": -0.453, "LAK": -0.444, "HSE06": -0.472}}, "transverse_magnetoresistance_at_100_T_nm_percent": {"r²SCAN": 0.027, "PBEsol": 0.027, "LAK": 0.027, "HSE06": 0.028}}, "structure_in_r²SCAN": {"conventional_cell": {"lengths_A": [4.1294, 4.1294, 5.1153], "angles_deg": [90.0, 90.0, 120.0]}, "primitive_vectors_A": [[4.1294, 0.0, 0.0], [-2.0647, 3.5761, 0.0], [0.0, 0.0, 5.1153]], "fractional_sites": [["Ba", 0.0, 0.0, 0.0], ["Si", 0.3333, 0.6667, 0.5], ["Si", 0.6667, 0.3333, 0.5]]}, "notes_on_the_results": {"doubts": ["Its lattice has imaginary harmonic phonons at 295 K in r²SCAN, PBEsol and RPBE, of up to 15i meV. Whether the real crystal keeps this structure wasn't calculated. In r²SCAN, PBEsol and RPBE the program warned that its phonons hadn't converged with their meshes.", "In r²SCAN its bands' parts of the mean Hall coefficient for equal paths nearly cancel, so unequal scattering could change even its sign.", "In r²SCAN its ρλ differs 3.8-fold between directions, so a polycrystal's Hall coefficient can lie far from this mean."]}, "run_times": ["r²SCAN relaxation of the crystal, with a search for lower electronic states, in our DFT code (3 atoms): 43 s on 32 vCPUs (Intel Xeon).", "r²SCAN Fermi sheets at 295 K, with their orbits in a magnetic field, in our DFT code (3 atoms): 180 s on 16 vCPUs (Intel Xeon).", "r²SCAN Fermi sheets at 0 K, with their orbits in a magnetic field, in our DFT code, 2 runs (3 atoms): 24 to 54 s each on 16 vCPUs (Intel Xeon).", "PBEsol Fermi sheets at 295 K, with their orbits in a magnetic field, in our DFT code (3 atoms): 222 s on 16 vCPUs (AMD EPYC 9755).", "LAK Fermi sheets at 295 K, with their orbits in a magnetic field, in our DFT code (3 atoms): 83 s on 16 vCPUs (AMD EPYC 9R45).", "HSE06 Fermi sheets at 295 K, with their orbits in a magnetic field, in our DFT code (3 atoms): 190 s on 16 vCPUs (AMD EPYC 9755).", "r²SCAN with spin–orbit coupling Fermi sheets at 295 K, with their orbits in a magnetic field, in our DFT code (3 atoms): 118 s on 16 vCPUs (AMD EPYC 9755).", "r²SCAN phonons and their Hall coefficient, in our DFT code (3 atoms): 431 s on 32 vCPUs (Intel Xeon).", "PBEsol relaxation of the crystal, with a search for lower electronic states, in our DFT code (3 atoms): 20 s on 32 vCPUs (AMD EPYC 9755).", "PBEsol phonons and their Hall coefficient, in our DFT code (3 atoms): 394 s on 32 vCPUs (AMD EPYC 9755).", "RPBE relaxation of the crystal, with a search for lower electronic states, in our DFT code (3 atoms): 17 s on 32 vCPUs (AMD EPYC).", "RPBE phonons and their Hall coefficient, in our DFT code (3 atoms): 398 s on 32 vCPUs (Intel Xeon)."]}